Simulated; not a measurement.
{"formula": "Li2MoBr6", "space_group": "R-3", "property": "effective masses", "method": {"name": "r²SCAN+U+rVV10 without spin–orbit coupling or phonons, as the bare bands' conductivity masses, averaged over each edge's carriers at 300 K", "program": "The DFT code and BoltzTraP2 26.3.1", "known_error": "We have no test on magnets, whose masses depend strongly on the functional and the U."}, "notes": ["A carrier's mass is the harmonic mean over directions.", "The distance to the next band is the least at one k-point, among the states within 0.1 eV of the edge.", "A density-of-states mass is that of one band with both spins which would hold as many carriers.", "The moments are held in their order, which a real crystal may have lost at 300 K. Another order, even of nearly the same energy, can halve or double a heavy mass.", "These masses can depend strongly on the U, and with the same U two codes differed by a quarter in one of our tests. Real carriers in such a crystal may hop as small polarons, which are left out.", "Coordinates of k are in the reciprocal axes of the conventional cell.", "The remaining notes are on the crystal's structure and ground state.", "r²SCAN+U+rVV10 can choose the wrong magnetic order, or give one to a crystal that really has none."], "caution": "Some of these results are doubtful; see the notes after them.", "values": {"electron_mass_mₑ": 1.2, "electron_masses_by_direction_mₑ": {"in the ab plane": 1.3, "along c": 0.97}, "electron_density_of_states_mass_mₑ": 0.65, "effective_density_of_conduction_states_at_300_K_per_cm3": 1.3e+19, "conduction_bottom_at": "Γ", "distance_to_the_next_conduction_band_of_its_spin_eV": 2.71, "distance_to_the_conduction_bottom_of_the_other_spin_eV": 1.69, "hole_mass_mₑ": 1.9, "hole_masses_by_direction_mₑ": {"in the ab plane": 2.2, "along c": 1.5}, "hole_density_of_states_mass_mₑ": 3.7, "effective_density_of_valence_states_at_300_K_per_cm3": 1.8e+20, "valence_top_at": "near k = (0.04, 0.46, 0.05)", "distance_to_the_next_valence_band_of_its_spin_eV": 0.16, "distance_to_the_valence_top_of_the_other_spin_eV": 0.24}, "structure": {"cell": {"a": 6.592, "c": 18.273}, "sites": [["Li", "6c", 0, 0, 0.3322], ["Mo", "3a", 0, 0, 0], ["Br", "18f", 0.0025, 0.319, 0.0809]], "relaxed_in": "r²SCAN+U+rVV10 (U = 2.7 eV on Mo)", "starting_structure": "a calculated one, made by putting other elements into a structure from the Materials Project or the Crystallography Open Database and relaxing it with the learned potential PET-OMat"}, "ground_state": {"method": "r²SCAN+U+rVV10", "program": "dft", "energy_above_hull_meV_per_atom": 32, "magnetic_order": "ferromagnetic"}, "notes_on_the_results": {"notes": ["The gap of these bands, 0.53 eV, is well under HSE06's, 0.96, so their edges may be other states than the real ones, or have other shapes.", "The remaining notes are on the crystal's structure and ground state.", "The gap depends on the magnetic order: on the k-points of the final runs in r²SCAN+U+rVV10, an order with opposed spins at +3.4 meV per Mo has a gap about 0.3 eV wider than the given order's.", "The gap in r²SCAN+U+rVV10 may be too narrow, but a U on Mo or W can also open a gap in a crystal that is really a metal."]}, "run_times": {"this_property": ["r²SCAN+U+rVV10 single point with band energies, 6 runs (9 atoms, 200 k-points, spin-polarised): from 7 s (bands at 1 k-point) to 19 s (bands at 320 k-points) on 16 vCPUs (AMD EPYC), summing to 87 s.", "BoltzTraP2, band interpolation and Boltzmann transport (9 atoms, 9 bands, 558 irreducible k-points): 9 s on 4 vCPUs (AMD EPYC).", "Together these used 24 vCPU-minutes."]}}